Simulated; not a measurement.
{"material": "amorphous SiO₂/largely crystalline HfO₂ with an oxide layer of 50% Pr and 50% Zr", "family": "dipole layers between amorphous silica and largely crystalline hafnia", "design": {"dopant": "Zr", "codopant": "Pr", "share": 50}, "added_cations_1e14_per_cm2": {"Pr": 3.63, "Zr": 3.63}, "method": "Learned potentials made this structure. NEP89 quenched the two films, and PET-MAD relaxed them, and then, with every mass set to 25 u, melted the middle of the stack at 5000 K, held it at 3200 K for 4.5 ps, cooled it to 1400 K in 9 ps and then to 100 K, and relaxed it. r²SCAN in our DFT code at 500 eV (PAW, Γ point, dipole correction) then relaxed it for up to 12 steps, towards 0.12 eV/Å. Atoms tagged 0 stayed where the potentials put them, and those tagged 2 moved as one body. The undoped stacks' and crystalline oxides' values were calculated beforehand in our DFT code, with the same PAW files. A threshold shift is the vacuum step of a blank, which is the same stack with a layer of HfO₂, less this stack's. The learned potential is poor for open 4f shells, so it melted La in place of Pr, and only the DFT relaxation tells the two apart. There Pr is trivalent, with its 4f electrons held in the core, so their levels are left out of the gap.", "check_against_measurements": "This method missed its check: for six elements, differences between mean shifts were 0.32 V off, where 0.25 was allowed and predicting no change gives 0.44. That supports a large change's direction, and not its size. The other quantities are unchecked. No measured shift was compared for Pr. No measured shift was compared for Zr.", "limits": "There is no silicon channel, gate metal or fixed charge, and the layer was put at the interface by hand. The potentials have no explicit long-range electrostatics. PET-MAD's energies favour large dipoles more than r²SCAN's do, so it probably exaggerates differences between layers. The slab's free faces can set its gap. The melt's height is fixed by an assumed volume for each oxide, which the added thickness mostly repeats.", "note": "This is one small glass. Its step scatters from glass to glass by 0.6 to 1.2 V, depending on the layer, so only the mean of many is a prediction. A state's shares are as our DFT code divides it among the atoms, and another division would give other shares.", "caution": "Some of these results are doubtful; see the notes after them.", "zero_of_the_shifts": "The blank only adds HfO₂ to HfO₂, which should shift nothing, yet its vacuum step lies 0.26 ± 0.05 V from that of the stack with no layer, for an unknown cause. So the zero of these shifts is unsure by about that much, and those from the blank were mostly more negative than the measured ones.", "threshold_shift_of_all_cells_V": {"mean": -0.477, "standard_error": 0.066, "cells": 127, "mean_from_the_stack_with_no_layer": -0.214}, "r2SCAN": {"vacuum_step_hafnia_less_silica_eV": -2.036, "slab_gap_eV": 4.19, "highest_filled_state_shares": {"O": 0.95, "Si": 0.04, "Hf": 0.0, "Zr": 0.0, "Pr": 0.01}, "lowest_empty_state_shares": {"O": 0.4, "Si": 0.0, "Hf": 0.38, "Zr": 0.2, "Pr": 0.02}, "threshold_shift_V": 0.621, "largest_force_left_eV_per_angstrom": 0.104, "dopants": {"Pr": {"effective_coordination_number": 5.09, "oxygen_bond_angstrom": 2.384, "share_of_its_oxygens_on_Si": 0.48, "share_of_its_oxygens_on_Hf": 0.52}, "Zr": {"effective_coordination_number": 5.63, "oxygen_bond_angstrom": 2.121, "share_of_its_oxygens_on_Si": 0.3, "share_of_its_oxygens_on_Hf": 0.6}}, "Si_O_Si_bridges": 41, "oxygens_on_one_Si": 14, "O_O_bonds": 0}, "structure_from_the_learned_potentials": {"cell_angstrom": [10.5, 10.5, 29.0], "elements": "O O O O O Si Si O Si Si Si O Si Si O O O Si O Si Si O O Si Si Si O O O O O Si O O O O O O O O Si O O O Si O O O O O O O O Si O O O Si Si O Si Si Si O Si O Si O O O O O Hf O O O Hf O Hf O O O O O O O Hf O O O Hf Hf O O O O Hf O O O O O O Hf Hf O Hf O Hf O O Hf O O Hf Hf O O Hf O Hf O Hf O Hf O Hf O O Hf O Hf O O Hf O O O O O O O Hf Hf O Zr Zr O Pr Zr O O Pr Pr O O O O O Zr O O O O O Pr", "tags": "1010110000001111001011010011000100110011101000010101110010110100101101102112222212121122122122212121111111122221112221122112111222121212212112111111111111111111111111", "positions_angstrom": [[9.83, 7.313, 10.628], [6.463, 9.793, 5.095], [8.341, 5.655, 12.284], [7.145, 3.904, 5.476], [4.001, 4.262, 18.314], [9.29, 0.779, 8.841], [5.062, 9.721, 5.933], [4.737, 3.018, 6.019], [2.286, 0.317, 6.012], [1.471, 7.931, 7.281], [6.609, 5.971, 8.368], [3.157, 4.156, 7.749], [1.547, 4.839, 13.21], [9.6, 5.801, 11.249], [1.178, 8.111, 8.89], [0.72, 3.872, 14.167], [5.326, 6.929, 7.993], [5.747, 4.28, 6.21], [1.241, 4.159, 18.355], [3.699, 2.698, 7.208], [0.178, 8.64, 10.079], [4.76, 3.132, 10.871], [3.79, 0.089, 5.376], [4.534, 3.867, 12.28], [8.681, 3.822, 6.043], [6.807, 9.943, 8.362], [9.794, 9.926, 9.616], [4.534, 7.951, 10.652], [4.597, 8.189, 5.823], [6.177, 4.528, 7.761], [0.676, 4.201, 8.387], [3.875, 2.1, 9.949], [8.748, 3.639, 7.663], [8.982, 10.395, 5.156], [0.512, 5.411, 12.039], [6.714, 6.339, 9.937], [1.889, 9.407, 6.724], [8.011, 6.479, 7.647], [9.742, 2.163, 9.574], [7.652, 0.769, 8.8], [2.167, 4.259, 9.031], [4.516, 2.015, 8.427], [5.459, 5.202, 12.196], [9.978, 0.842, 7.372], [9.97, 1.032, 5.756], [5.452, 10.163, 7.472], [8.366, 7.775, 5.333], [2.401, 2.837, 9.832], [2.732, 6.909, 7.029], [1.18, 9.075, 11.272], [0.962, 0.732, 5.148], [5.929, 0.94, 15.113], [3.688, 0.742, 10.767], [10.283, 9.92, 14.922], [9.45, 2.54, 5.396], [2.49, 1.681, 6.886], [6.637, 7.575, 12.125], [7.912, 9.303, 5.674], [6.107, 7.772, 10.56], [6.69, 9.024, 9.696], [9.066, 6.73, 6.387], [6.79, 6.044, 12.705], [4.341, 6.862, 6.684], [4.889, 5.607, 5.779], [4.851, 2.132, 14.92], [9.337, 5.275, 5.706], [9.752, 3.672, 8.934], [0.231, 9.753, 16.49], [0.046, 7.358, 6.718], [2.455, 5.543, 9.9], [9.297, 4.718, 10.087], [7.828, 9.237, 7.307], [9.581, 9.458, 22.365], [4.083, 5.942, 20.291], [4.015, 9.528, 20.104], [0.194, 0.708, 22.086], [6.912, 7.708, 23.456], [5.761, 2.458, 23.896], [4.322, 2.456, 22.376], [2.953, 9.45, 23.838], [9.279, 9.475, 20.206], [0.509, 5.959, 23.901], [1.26, 7.79, 18.26], [5.762, 5.962, 23.896], [3.341, 1.532, 14.95], [9.258, 2.469, 20.196], [6.913, 4.209, 23.461], [2.952, 5.953, 23.849], [4.078, 2.41, 20.192], [0.194, 4.206, 22.089], [9.578, 2.458, 22.368], [0.061, 9.419, 18.579], [2.916, 0.707, 21.89], [5.441, 4.206, 22.08], [2.953, 2.449, 23.854], [4.039, 7.466, 18.21], [9.58, 5.958, 22.364], [1.242, 0.637, 18.321], [0.509, 2.456, 23.905], [9.328, 5.923, 20.171], [6.732, 2.485, 19.936], [6.807, 9.34, 19.492], [9.157, 7.72, 18.134], [2.708, 0.672, 19.814], [6.877, 4.539, 15.983], [2.135, 6.171, 13.93], [7.63, 0.855, 16.178], [5.443, 7.704, 22.07], [4.324, 5.954, 22.375], [2.919, 7.694, 21.89], [8.2, 2.462, 23.833], [7.98, 7.752, 19.8], [6.467, 1.029, 17.922], [6.586, 4.135, 18.066], [1.661, 7.704, 23.475], [1.66, 4.203, 23.481], [8.169, 4.208, 21.876], [3.698, 1.092, 17.911], [5.211, 2.559, 18.46], [8.169, 0.712, 21.876], [6.91, 0.709, 23.459], [6.814, 6.073, 19.759], [2.728, 7.759, 19.781], [8.2, 9.459, 23.826], [2.64, 4.21, 19.833], [9.074, 0.731, 18.142], [7.762, 0.685, 19.688], [2.917, 4.196, 21.897], [0.51, 9.456, 23.903], [4.326, 9.455, 22.367], [5.199, 3.206, 16.102], [1.662, 0.704, 23.477], [8.109, 2.838, 15.858], [0.197, 7.709, 22.081], [7.975, 4.19, 19.7], [5.761, 9.458, 23.889], [8.201, 5.962, 23.828], [1.494, 9.456, 20.076], [8.171, 7.706, 21.874], [6.32, 6.378, 16.861], [9.326, 4.142, 18.144], [5.439, 0.708, 22.074], [0.118, 2.434, 18.632], [5.23, 5.868, 18.52], [0.623, 5.888, 16.416], [2.004, 0.733, 16.306], [10.249, 4.119, 15.909], [1.543, 2.41, 20.096], [2.445, 0.15, 12.507], [1.868, 7.863, 15.07], [0.537, 2.302, 16.565], [2.773, 8.65, 13.545], [2.705, 7.128, 11.423], [5.038, 9.494, 17.583], [8.681, 5.356, 15.736], [2.855, 9.333, 16.202], [1.593, 6.003, 20.008], [2.924, 4.206, 12.532], [8.775, 10.383, 14.785], [0.213, 5.996, 18.487], [5.042, 2.918, 13.496], [10.473, 8.361, 14.426], [6.672, 5.905, 14.309], [7.037, 9.346, 16.523], [0.946, 0.399, 14.388], [8.128, 7.621, 15.676]]}, "structure_after_r2SCAN": {"cell_angstrom": [10.5, 10.5, 29.0], "elements": "O O O O O Si Si O Si Si Si O Si Si O O O Si O Si Si O O Si Si Si O O O O O Si O O O O O O O O Si O O O Si O O O O O O O O Si O O O Si Si O Si Si Si O Si O Si O O O O O Hf O O O Hf O Hf O O O O O O O Hf O O O Hf Hf O O O O Hf O O O O O O Hf Hf O Hf O Hf O O Hf O O Hf Hf O O Hf O Hf O Hf O Hf O Hf O O Hf O Hf O O Hf O O O O O O O Hf Hf O Zr Zr O Pr Zr O O Pr Pr O O O O O Zr O O O O O Pr", "tags": "1010110000001111001011010011000100110011101000010101110010110100101101102112222212121122122122212121111111122221112221122112111222121212212112111111111111111111111111", "positions_angstrom": [[9.838, 7.376, 10.604], [6.463, 9.793, 5.095], [8.358, 5.71, 12.205], [7.145, 3.904, 5.476], [4.104, 4.421, 18.062], [9.299, 0.797, 8.846], [5.062, 9.721, 5.933], [4.737, 3.018, 6.019], [2.286, 0.317, 6.012], [1.471, 7.931, 7.281], [6.609, 5.971, 8.368], [3.157, 4.156, 7.749], [1.542, 4.827, 13.081], [9.614, 5.85, 11.162], [1.198, 8.131, 8.887], [0.68, 3.823, 13.958], [5.326, 6.929, 7.993], [5.747, 4.28, 6.21], [1.339, 4.294, 18.111], [3.699, 2.698, 7.208], [0.226, 8.683, 10.078], [4.805, 3.258, 10.754], [3.79, 0.089, 5.376], [4.557, 3.978, 12.155], [8.681, 3.822, 6.043], [6.807, 9.943, 8.362], [9.835, 9.964, 9.636], [4.516, 8.034, 10.699], [4.597, 8.189, 5.823], [6.177, 4.528, 7.761], [0.676, 4.201, 8.387], [3.911, 2.141, 9.946], [8.748, 3.639, 7.663], [8.982, 10.395, 5.156], [0.525, 5.446, 11.924], [6.694, 6.381, 9.936], [1.889, 9.407, 6.724], [8.011, 6.479, 7.647], [9.745, 2.182, 9.583], [7.664, 0.767, 8.796], [2.17, 4.249, 9.029], [4.516, 2.015, 8.427], [5.418, 5.359, 12.091], [9.978, 0.842, 7.372], [9.97, 1.032, 5.756], [5.452, 10.163, 7.472], [8.366, 7.775, 5.333], [2.414, 2.827, 9.831], [2.732, 6.909, 7.029], [1.26, 9.065, 11.271], [0.962, 0.732, 5.148], [6.081, 1.048, 14.862], [3.852, 0.81, 10.806], [10.399, 9.978, 14.699], [9.45, 2.54, 5.396], [2.49, 1.681, 6.886], [6.688, 7.677, 12.081], [7.912, 9.303, 5.674], [6.074, 7.826, 10.539], [6.692, 9.054, 9.695], [9.066, 6.73, 6.387], [6.804, 6.119, 12.558], [4.341, 6.862, 6.684], [4.889, 5.607, 5.779], [4.973, 2.216, 14.722], [9.337, 5.275, 5.706], [9.751, 3.679, 8.922], [0.32, 9.957, 16.276], [0.046, 7.358, 6.718], [2.467, 5.537, 9.88], [9.268, 4.766, 10.023], [7.828, 9.237, 7.307], [9.674, 9.611, 22.096], [4.165, 6.099, 20.032], [4.116, 9.681, 19.829], [0.286, 0.861, 21.817], [7.005, 7.861, 23.187], [5.854, 2.611, 23.626], [4.414, 2.609, 22.107], [3.046, 9.603, 23.569], [9.378, 9.619, 19.945], [0.602, 6.112, 23.632], [1.378, 7.919, 17.891], [5.854, 6.114, 23.626], [3.484, 1.563, 14.697], [9.349, 2.602, 19.949], [7.006, 4.362, 23.192], [3.044, 6.106, 23.58], [4.175, 2.557, 19.93], [0.287, 4.359, 21.82], [9.671, 2.611, 22.099], [0.156, 9.549, 18.31], [3.008, 0.86, 21.621], [5.534, 4.359, 21.811], [3.045, 2.602, 23.585], [4.143, 7.618, 17.953], [9.672, 6.111, 22.095], [1.335, 0.783, 18.109], [0.602, 2.608, 23.636], [9.429, 6.074, 19.9], [6.832, 2.637, 19.685], [6.898, 9.48, 19.24], [9.263, 7.87, 17.858], [2.815, 0.821, 19.552], [6.963, 4.678, 15.779], [2.098, 6.143, 13.835], [7.762, 0.935, 15.942], [5.535, 7.857, 21.801], [4.417, 6.107, 22.106], [3.012, 7.847, 21.621], [8.293, 2.615, 23.564], [8.082, 7.905, 19.526], [6.577, 1.172, 17.679], [6.687, 4.302, 17.838], [1.754, 7.856, 23.206], [1.752, 4.356, 23.212], [8.262, 4.361, 21.607], [3.806, 1.232, 17.666], [5.315, 2.705, 18.193], [8.262, 0.865, 21.607], [7.002, 0.862, 23.19], [6.912, 6.236, 19.511], [2.821, 7.897, 19.493], [8.293, 9.612, 23.557], [2.736, 4.364, 19.564], [9.165, 0.863, 17.888], [7.853, 0.832, 19.427], [3.009, 4.349, 21.628], [0.603, 9.609, 23.634], [4.419, 9.608, 22.098], [5.303, 3.249, 15.95], [1.754, 0.857, 23.208], [8.252, 2.986, 15.607], [0.29, 7.862, 21.812], [8.075, 4.341, 19.449], [5.854, 9.611, 23.62], [8.294, 6.115, 23.559], [1.59, 9.56, 19.795], [8.264, 7.859, 21.605], [6.369, 6.546, 16.616], [9.424, 4.254, 17.912], [5.532, 0.861, 21.805], [0.226, 2.568, 18.41], [5.329, 6.026, 18.275], [0.74, 5.976, 16.138], [2.112, 0.82, 16.092], [10.216, 4.133, 15.675], [1.647, 2.559, 19.864], [2.696, 0.008, 12.524], [1.871, 7.745, 15.13], [0.602, 2.419, 16.354], [2.865, 8.506, 13.61], [2.688, 7.098, 11.438], [5.117, 9.658, 17.36], [8.743, 5.537, 15.667], [2.921, 9.488, 16.094], [1.676, 6.169, 19.709], [2.95, 4.248, 12.432], [8.881, 10.426, 14.542], [0.297, 6.13, 18.189], [5.172, 3.094, 13.368], [10.538, 8.369, 14.372], [6.715, 5.986, 14.161], [7.145, 9.493, 16.324], [1.052, 0.456, 14.147], [8.139, 7.759, 15.334]]}, "notes_on_the_results": {"known_limit": "Where our DFT code holds a lanthanide's 4f shell in the core, it uses pslibrary's PAW files with an added f projector. That projector was set by agreement with VASP, so a repeat in VASP isn't wholly independent. "}, "run_times": ["melt and quench of 2 cells with the learned potential PET-MAD, 64 runs (166 atoms): 2,256 to 5,454 s each on 4 vCPUs (AMD EPYC, Intel Xeon).", "r²SCAN relaxation in our DFT code, 128 runs (166 atoms): 138 to 1,035 s each on 16 vCPUs (AMD EPYC, Intel Xeon).", "HSE06 single point in our DFT code, 4 runs (166 atoms): 427 to 1,024 s each on 16 vCPUs (AMD EPYC, Intel Xeon)."]}